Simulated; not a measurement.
{"formula": "CrSnTe3", "space_group": "R-3", "property": "magnetic ground state among collinear orders", "method": {"name": "r²SCAN+rVV10", "program": "dft", "known_error": "On metals of V to Ni other than oxides and halides in our tests, it told rightly whether a magnet has a net moment or is an antiferromagnet in 82 of 96, made strong magnets' net moments 14% too large on average, and gave moments to 13 of 22 that have no magnetic order. Its competing phases and elements may have used any of our builds. Put on one zero, their energies agreed within 0.13 meV per atom in nine of ten, but about one magnetic run in fifty ended in another state."}, "notes": ["The moments are spins alone, and a site's is that within a sphere whose radius is about 0.4 of its atom's shortest bond.", "The values with spin–orbit coupling rest on a further run, with no atom moved and the spins started along c. All the others leave it out.", "The polarisation is averaged over about 0.1 eV.", "Moments that are too large can reverse the polarisation's sign, as they do in iron.", "In our tests, without rVV10, r²SCAN made most magnetic metals' net moments too large, a few by over half. A weak moment can be several times too large, and even a large one may not be real."], "caution": "Some of these results are doubtful; see the notes after them.", "values": {"magnetic_order": "ferromagnetic", "kind_of_order_is_decided_in_this_method": true, "net_moment_μB_per_formula_unit": 2.56, "magnetisation_T": 0.2, "site_moments_μB": {"Cr": 3.06, "Te": -0.15}, "spin_polarisation_at_fermi_level_percent": 17, "with_spin_orbit": {"sizes_of_spin_moments_μB": {"Cr": 3.07, "Te": 0.15}, "net_spin_moment_μB_per_formula_unit": 2.54}, "without_it_on_the_same_k_points": {"sizes_of_spin_moments_μB": {"Cr": 3.05, "Te": 0.16}, "net_spin_moment_μB_per_formula_unit": 2.5}, "list_of_orders": [{"order": "parallel spins", "energy_meV_per_magnetic_atom": 0}, {"order": "spins opposed in none of the Cr–Cr pairs at 4.15 Å and all at 6.32 Å", "energy_meV_per_magnetic_atom": 7.7}, {"order": "spins opposed in 1/3 of the Cr–Cr pairs at 4.15 Å and all at 6.32 Å", "energy_meV_per_magnetic_atom": 21}, {"order": "spins opposed in 1/3 of the Cr–Cr pairs at 4.15 Å and none at 6.32 Å", "energy_meV_per_magnetic_atom": 33}, {"order": "spins opposed in all of the Cr–Cr pairs at 4.15 Å and all at 6.32 Å", "energy_meV_per_magnetic_atom": 82}]}, "structure": {"cell": {"a": 7.171, "c": 19.83}, "sites": [["Cr", "6c", 0, 0, 0.1594], ["Sn", "6c", 0, 0, 0.3614], ["Te", "18f", 0.0164, 0.383, 0.423]], "relaxed_in": "r²SCAN+rVV10", "starting_structure": "a calculated one from the Alexandria database"}, "ground_state": {"method": "r²SCAN+rVV10", "program": "dft", "energy_above_hull_meV_per_atom": 83}, "notes_on_the_results": {"notes": ["By their coarse meshes of k-points, the list's energies can be several meV off.", "Another structure of this formula, one built by analogy with a form of CrGeTe₃, in space group R-3 too but with its atoms arranged differently, lies 26 meV per atom below the crystal.", "This is the lowest state found from 12 collinear starts. The list's distances and energies, per Cr, are from rougher runs with fewer k-points, on the structure relaxed from parallel spins. With the two compared states relaxed and with the full k-points, the best other state lies 7.8 meV per Cr higher. The list leaves out further states, from +36 up."]}}